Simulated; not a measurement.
{"title": "Selective deposition: binding and first reactions of Zr(NMe₂)₄ [tetrakis(dimethylamido)zirconium] on bare Co(0001)", "notation": "A star marks what is bound to the surface. NMe₂ is dimethylamido.", "series": [{"series": "Selective deposition: Zr(NMe₂)₄ [tetrakis(dimethylamido)zirconium] on each surface", "what_changes": "the surface"}, {"series": "Selective deposition: each precursor on bare Co(0001)", "what_changes": "the precursor"}], "method": {"slab": "The slab was cut from the bulk crystal, with 4 atomic layers. The lowest 2 are held at the bulk's places. For this record DFT relaxed all but the 32 held atoms of the slab's 64 (Co₆₄), in a periodic cell of 9.85 by 9.85 Å at 120° (0.84 nm²) that is 27.5 Å high.", "dft": "Plane-wave PAW DFT in our DFT code, with a cutoff of 510 eV (around which the plane waves fade out), a 3×3 mesh of k-points shifted from Γ by 0.5 and 0.5 of a step, Gaussian smearing of 0.2 eV and a dipole correction. Each gas is one molecule in a box, at the same cutoff. Structures were converged on r²SCAN+rVV10's own forces, to 0.03 eV/Å unless a doubt says otherwise, by our optimiser, in which a learned potential only chooses the next point. Each energy is then a single point with a search for lower electronic states, magnetic ones included. That search keeps the slab's magnetic order.", "search_for_poses": "Poses of the whole molecule were proposed by the learned potential PET-MAD-S 1.6.0, the learned potential PET-OMat-S 1.0.0 and another learned potential, from 320 starts and by brief heating. DFT relaxed 6 of the lowest. The bound state is the lowest that stayed whole, of those and of the reactions' own starts, and a lower one may exist.", "search_for_reactions": "The sorts of reaction were chosen by rule, from the molecule's groups and the face's sites. Each was searched with the potential PET-OMat (PET-OMat-S 1.0, learned from PBE with spin), with D3(BJ) added, from many docked starts at a few sites of each kind and from the lowest poses, by climbing from half-made bonds and by driving them. DFT followed the likeliest paths of the likeliest sorts, going by their tops and by how firmly their products are held. A product is its own path's, and a lower one may lie at another site. A saddle has a negative curvature in DFT, and was followed down on both sides. No barrier was searched for between the gas, the bound state and a path's own start. A lower path, or another reaction altogether, may exist.", "warnings": "The optimiser's points go through the program's interface for dynamics, which can warn of a trajectory's energy whenever the search jumps to an unrelated structure. A real change of electronic state at a given structure shows against its single point, and is then listed as a doubt.", "states": "All of these are r²SCAN+rVV10's, unless a key names another method. An atom's number is its place in the cell, and a bonded neighbour is any atom within about 1.3 times the sum of the covalent radii, which at a saddle can be a mere contact. Energies count from the surface before the step, with any arriving gas far away. An imaginary wavenumber is from DFT's curvature along a direction that the optimiser's model gave, so its size is a lower limit. Atoms' moments are Hirshfeld's. Where a molecule has no bound empty level, its LUMO is a state of its box. A d band's centre is taken from 10 eV below the Fermi level to 5 eV above. The dipole is the whole cell's, and is positive where its positive end is on top. Lists of vibrations hold the other atoms still, and so can give a smaller imaginary one. Positions are those of the molecule and the atoms that hold it, with the vacuum along +z."}, "known_errors": ["This method's transition states missed our check against measurements: r²SCAN+rVV10 put 18 of 19, mostly of small molecules on silicon and metals, lower against the gas than experiments do, and was off by 0.38 eV on average (76% of their mean size, or 3.7 decades in a rate at 250 °C), and rev-vdW-DF2 by 0.30 eV (59%). A second check judged r²SCAN+rVV10's mean errors by pass marks that we fixed beforehand. Its measurements are mostly of small molecules, and its desorptions mostly of weakly bound ones, near 200 K. The 55 free-energy barriers to desorption from metals were 22% off, mostly too high, which passes, but is no better than guessing one value for all (rev-vdW-DF2 was 30% off, mostly too low, and misses). Without Au and Ag r²SCAN+rVV10's error is 32%, which would miss. The 31 on bare oxides and graphite were 18% off, which passes (rev-vdW-DF2 was 29% off, and misses). The 20 prefactors of desorption were 1.5 decades off, mostly too high, which only just passes, but is no better than guessing one value for all. The 16 free-energy barriers to a first reaction on metals were 26% off, mostly too low, which misses (rev-vdW-DF2 was 26% off, mostly too low, and misses). The 14 free-energy barriers to a layer's decomposition on metals were 51% off, mostly too high, which misses, and is no better than guessing one value for all (rev-vdW-DF2 was 50% off, and misses). The worst was four times too high, in a perfect layer that left its fragments no free site, and 3 more layers gave no value. The 10 chances that a precursor reacts at a collision were 4.2 decades off, too high in 8, which misses, and is no better than guessing one value for all (rev-vdW-DF2 was 4.0 decades off, too high in 8, and misses). About half of those references are our estimates from the dose that saturates a face, whereas the calculation is for its best site. The 12 chances that H₂ or CH₄ reacts at a collision with a metal were 1.6 decades off, too high in 12, which passes (rev-vdW-DF2 was 1.0 decades off, too high in 10, and passes). The 43 full layers' densities were 27% off, which misses. On metals the outcome was right for 42 of 43 molecules that react on heating, and 18 of 27 that leave whole, which misses. Another 5 of its slowest cases hadn't ended. No rate was checked for a precursor of Mo, Ru or Hf, on a native oxide, or for any precursor on a layer.", "In r²SCAN+rVV10, 39 bound states moved by 0.02 eV on average (1% of the binding), and by 0.2 eV at most. The tops of 34 fastest reactions moved by 0.11 eV (11% of the barrier): four were lower by 0.1 to 0.5 eV, and three were higher, the worst by 0.8 and 1.2 eV. Once a slower reaction's top fell by 0.5 eV, which made it the fastest. Both searches share their potentials and their rules for sites, so they can miss the same path.", "Four cases with cobalt's spin, three of them on its oxide, were repeated in VASP as r²SCAN+rVV10 single points. Of their 14 energies, 12 agree within 0.03 eV (by 1% of their mean size, on average). The other two are 0.4 and 1.1 eV higher in VASP (32% and 24%), which kept another spin in the first, and probably another electronic state in the second. Two repeats on the metal didn't finish.", "Outside the rates, energies are electronic ones, extrapolated to no smearing, with no zero-point, thermal or entropy terms and no spin–orbit coupling. They hold for this slab and coverage, and the slab's size wasn't varied for this case.", "The face is one ideal slab, without steps, defects or impurities other than any that its description names, and it carries one such molecule in each cell.", "These are calculated steps on ideal slabs, and no forecast of whether or where a film grows, even where the methods agree. A rule that we built on such steps called 22 of 50 published cases of selective deposition rightly (44%), where always saying “no selectivity” gets 25."], "doubts": ["Some of these results are doubtful; see the notes after them."], "binding": {"value": {"quantity": "adsorption energy, which is negative where it binds. With its sign turned it's the barrier to desorption, if none lies in the way of adsorption", "eV": {"r²SCAN+rVV10": -2.76, "optB88-vdW": -2.58, "rev-vdW-DF2": -2.36, "RPBE": 0.75}}, "relaxed_poses_above_the_lowest_in_r²SCAN+rVV10_eV": "0.00, 0.00, 0.00, 0.17, 0.23, 0.34. These are the relaxations' own energies, before any search for a lower magnetic state.", "held_by": "2 bonds between its N and the face's Co and 4 bonds between its Zr and the face's Co", "shortest_distances_Å": {"its N to the face's Co": 2.01, "its Zr to the face's Co": 2.9}, "its_most_stretched_bond": "Zr–N, by 13%", "states": {"the surface alone": {"bonded_neighbours_Å": {"Co50": "9 Co at 2.39 to 2.46", "Co63": "9 Co at 2.39 to 2.46"}, "bader_charges_e": {"Co50": -0.02, "Co63": -0.02}, "moments_muB": {"cell": 114.57, "Co50": 1.8, "Co63": 1.8}, "work_function_eV": 5.11, "d_band_centres_from_the_fermi_level_eV": {"Co50": -1.72, "Co63": -1.72}, "cell's_moment_by_method_muB": {"r²SCAN+rVV10": 114.6, "rev-vdW-DF2": 106.6, "optB88-vdW": 106.2, "RPBE": 107.5}, "dipole_e_Å": 0.02}, "the free molecule": {"bonded_neighbours_Å": {"Zr65": "N94 2.06, N76 2.06, N67 2.06, N85 2.06", "N76": "C75 1.44, C77 1.45, Zr65 2.06", "N94": "C95 1.44, C93 1.45, Zr65 2.06"}, "bader_charges_e": {"Zr65": 2.36, "N76": -1.26, "N94": -1.26}, "homo_lumo_gap_eV": {"r²SCAN+rVV10": 4.13}}, "the bound molecule": {"bonded_neighbours_Å": {"Co50": "N94 2.01, 9 Co at 2.46 to 2.64, Zr65 3.10", "Co63": "N76 2.01, 9 Co at 2.46 to 2.63, Zr65 3.05", "Zr65": "N85 2.05, N67 2.05, N76 2.33, N94 2.33, Co62 2.90, Co51 2.92, Co63 3.05, Co50 3.10", "N76": "C75 1.46, C77 1.46, Co63 2.01, Zr65 2.33", "N94": "C95 1.46, C93 1.46, Co50 2.01, Zr65 2.33"}, "bader_charges_e": {"Co50": 0.17, "Co63": 0.16, "Zr65": 2.26, "N76": -1.19, "N94": -1.19, "sum over the atoms from the gas": -0.02}, "moments_muB": {"cell": 114.74, "Co50": 1.75, "Co63": 1.73, "Zr65": -0.16, "N76": 0.02, "N94": 0.03}, "work_function_eV": 3.46, "dipole_e_Å": 0.79}}, "vibrations": {"method": "r²SCAN+rVV10, harmonic, with imaginary wavenumbers written as negative", "moving_atoms": "C8H24N4Zr", "zero_point_energy_less_the_reactants_eV": 0.07, "wavenumbers_per_cm": [3066, 3060, 3060, 3052, 3048, 3046, 3015, 3014, 2976, 2974, 2957, 2957, 2954, 2954, 2944, 2940, 2931, 2928, 2912, 2909, 2882, 2870, 2865, 2843, 1505, 1504, 1485, 1484, 1478, 1476, 1471, 1468, 1467, 1463, 1460, 1457, 1448, 1447, 1445, 1442, 1439, 1433, 1432, 1425, 1419, 1415, 1412, 1405, 1263, 1262, 1223, 1219, 1154, 1148, 1140, 1139, 1135, 1134, 1130, 1127, 1094, 1093, 1092, 1090, 1071, 1070, 1041, 1040, 959, 945, 925, 917, 532, 530, 494, 490, 429, 413, 373, 355, 347, 338, 330, 321, 299, 296, 286, 278, 251, 246, 242, 240, 238, 227, 212, 210, 186, 178, 171, 157, 129, 117, 116, 98, 93, 79, 74, 66, 50, 43, 30]}, "positions_Å": "Co50 -0.04 2.86 12.32; Co63 -3.65 4.96 12.31; Zr65 -1.88 3.91 14.58; C66 -3.23 2.92 17.08; N67 -2.78 2.50 15.76; C68 -3.19 1.14 15.50; H69 -4.31 2.73 17.20; H70 -2.71 2.37 17.88; H71 -3.07 3.99 17.23; H72 -2.77 0.43 16.23; H73 -2.88 0.82 14.50; H74 -4.29 1.04 15.53; C75 -3.90 6.45 14.83; N76 -3.87 5.09 14.31; C77 -5.08 4.43 14.80; H78 -3.90 6.45 15.93; H79 -3.04 7.03 14.49; H80 -4.81 6.99 14.50; H81 -5.10 3.37 14.52; H82 -5.99 4.91 14.39; H83 -5.16 4.50 15.89; C84 -0.57 4.92 17.09; N85 -1.00 5.33 15.77; C86 -0.57 6.69 15.50; H87 -0.74 3.85 17.25; H88 -1.11 5.47 17.88; H89 0.50 5.10 17.24; H90 -0.86 7.00 14.50; H91 -1.00 7.40 16.22; H92 0.53 6.78 15.56; C93 1.32 3.41 14.83; N94 0.12 2.75 14.32; C95 0.14 1.38 14.84; H96 1.37 3.35 15.93; H97 2.24 2.93 14.44; H98 1.34 4.47 14.54; H99 -0.71 0.80 14.49; H100 1.06 0.85 14.52; H101 0.13 1.38 15.95"}, "reactions": [{"sort": "scission of one of its C–H bonds", "equation": "Zr(NMe₂)₄ → C₈H₂₃N₄Zr* + H*, by C–H scission", "reacting_bonds": {"where_the_path's_search_began": "at a C bonded to three H and one N, with the molecule's H brought to a Co atom bonded to nine Co, and its C to a Co atom bonded to nine Co", "bonds_to_break": ["C84–H87"], "pairs_that_the_search_drew_together": ["H87–Co49", "C84–Co52"]}, "outcome": "One saddle was found on the path. The product has a lower form, which a learned potential found and DFT relaxed, and the way to it wasn't calculated. The reaction energy is that form's.", "doubts": ["Some of these results are doubtful; see the notes after them."], "values": [{"quantity": "barrier, from the bound molecule to the highest saddle", "eV": {"r²SCAN+rVV10": 0.63, "optB88-vdW": 0.76, "rev-vdW-DF2": 0.68, "RPBE": 0.76}, "agreement": "The slab's 3 methods with dispersion span 0.13 eV, or 21% of r²SCAN+rVV10's value."}, {"quantity": "energy of the highest saddle, from the reactants apart", "eV": {"r²SCAN+rVV10": -2.13, "optB88-vdW": -1.82, "rev-vdW-DF2": -1.68, "RPBE": 1.51}}, {"quantity": "reaction energy with all the products on the surface, from the reactants apart", "eV": {"r²SCAN+rVV10": -3.06, "optB88-vdW": -2.59, "rev-vdW-DF2": -2.54, "RPBE": 0.9}}], "states": [{"state": "the path's start", "is": "a minimum", "energy_eV": -2.75, "lengths_Å": {"C84–H87": 1.1, "H87–Co49": 3.01, "C84–Co52": 2.92}, "bonded_neighbours_Å": {"Co49": "9 Co at 2.37 to 2.54", "Co52": "N85 2.09, 9 Co at 2.41 to 2.67, Zr65 3.20", "C84": "H89 1.09, H88 1.10, H87 1.10, N85 1.47", "H87": "C84 1.10"}, "bader_charges_e": {"Co49": -0.02, "Co52": 0.18, "C84": 0.33, "H87": 0.0, "sum over the atoms from the gas": -0.08}, "moments_muB": {"cell": 114.76, "Co49": 1.82, "Co52": 1.79, "C84": -0.01, "H87": 0.0}, "work_function_eV": 3.28, "dipole_e_Å": 0.88, "other_bonds_since_the_reactants": "Co52–Zr65, Co52–N85, Co59–Zr65, Co59–N76, Co62–Zr65, Co62–N94 and Co63–Zr65 formed"}, {"state": "the saddle", "is": "a saddle", "energy_eV": -2.13, "lengths_Å": {"C84–H87": 1.48, "H87–Co49": 1.89, "C84–Co52": 2.14}, "imaginary_wavenumber_per_cm": 788, "bonded_neighbours_Å": {"Co49": "9 Co at 2.38 to 2.57", "Co52": "H87 1.69, N85 2.06, C84 2.14, Co63 2.47, Co51 2.49, Co64 2.52, Co56 2.55, Co49 2.57, Co53 2.57, Co40 2.80, Zr65 3.25", "C84": "H89 1.09, H88 1.09, N85 1.40, Co52 2.14", "H87": "Co52 1.69"}, "bader_charges_e": {"Co49": 0.01, "Co52": 0.21, "C84": 0.32, "H87": -0.16, "sum over the atoms from the gas": -0.18}, "moments_muB": {"cell": 114.8, "Co49": 1.78, "Co52": 1.57, "C84": -0.02, "H87": -0.01}, "work_function_eV": 3.14, "dipole_e_Å": 0.94, "other_bonds_since_the_reactants": "Co52–Zr65, Co52–N85, Co59–Zr65, Co59–N76, Co62–Zr65, Co62–N94 and Co63–Zr65 formed"}, {"state": "the path's end", "is": "a minimum", "energy_eV": -2.61, "lengths_Å": {"C84–H87": 2.26, "H87–Co49": 1.75, "C84–Co52": 2.23}, "bonded_neighbours_Å": {"Co49": "H87 1.75, 9 Co at 2.43 to 2.54", "Co52": "H87 1.82, N85 2.01, C84 2.23, 9 Co at 2.44 to 2.70, Zr65 3.33", "C84": "H88 1.10, H89 1.12, N85 1.44, Co64 2.15, Co52 2.23", "H87": "Co53 1.58, Co49 1.75, Co52 1.82"}, "bader_charges_e": {"Co49": 0.14, "Co52": 0.3, "C84": 0.01, "H87": -0.34, "sum over the atoms from the gas": -0.64}, "moments_muB": {"cell": 114.71, "Co49": 1.75, "Co52": 1.68, "C84": 0.0, "H87": -0.01}, "work_function_eV": 3.21, "dipole_e_Å": 0.91, "other_bonds_since_the_reactants": "Co52–Zr65, Co52–N85, Co52–H87, Co53–H87, Co59–Zr65, Co59–N76, Co62–Zr65, Co62–N94 and 2 more formed"}, {"state": "the settled product", "bonded_neighbours_Å": {"Co49": "H87 1.74, C84 2.27, 9 Co at 2.43 to 2.51", "Co52": "N85 1.99, C84 2.17, 9 Co at 2.43 to 2.58, Zr65 3.29", "C84": "H88 1.10, H89 1.12, N85 1.44, Co52 2.17, Co64 2.22, Co49 2.27", "H87": "Co50 1.72, Co54 1.73, Co49 1.74"}, "bader_charges_e": {"Co49": 0.16, "Co52": 0.21, "C84": 0.0, "H87": -0.37}, "moments_muB": {"cell": 114.65, "Co49": 1.71, "Co52": 1.64, "C84": 0.0, "H87": -0.01}, "work_function_eV": 3.21, "dipole_e_Å": 0.9}], "vibrations_at_its_top": {"method": "r²SCAN+rVV10, harmonic, with imaginary wavenumbers written as negative", "moving_atoms": "C8H24CoN4Zr", "zero_point_energy_less_the_reactants_eV": -0.08, "wavenumbers_per_cm": [3126, 3107, 3089, 3078, 3074, 3050, 3030, 3029, 3028, 3017, 2994, 2988, 2982, 2966, 2955, 2943, 2939, 2933, 2930, 2922, 2915, 2906, 2868, 1506, 1496, 1489, 1485, 1481, 1479, 1474, 1467, 1462, 1460, 1457, 1453, 1451, 1446, 1439, 1433, 1430, 1427, 1423, 1418, 1406, 1402, 1396, 1256, 1250, 1229, 1224, 1214, 1154, 1145, 1141, 1137, 1129, 1121, 1112, 1105, 1093, 1085, 1083, 1081, 1071, 1039, 1038, 971, 956, 919, 910, 904, 588, 523, 517, 495, 490, 477, 434, 402, 377, 348, 327, 315, 304, 292, 287, 280, 265, 263, 247, 231, 224, 218, 216, 208, 196, 188, 183, 168, 164, 159, 154, 139, 134, 121, 109, 103, 85, 75, 66, 55, 50, 41, -790]}, "positions_Å": {"the saddle": "Co49 1.21 0.71 11.97; Co52 2.45 -1.47 12.52; Co59 -1.17 -3.57 12.33; Co62 2.41 -5.66 12.31; Zr65 1.22 -3.77 14.45; C66 1.56 -2.41 17.41; N67 1.26 -3.53 16.55; C68 0.75 -4.62 17.36; H69 0.68 -2.09 17.98; H70 2.33 -2.66 18.16; H71 1.92 -1.55 16.84; H72 1.51 -5.02 18.04; H73 0.39 -5.44 16.74; H74 -0.10 -4.29 17.99; C75 -1.29 -2.25 15.00; N76 -0.98 -3.55 14.39; C77 -1.83 -4.55 15.04; H78 -2.32 -1.94 14.75; H79 -1.17 -2.28 16.09; H80 -0.64 -1.47 14.58; H81 -1.62 -5.55 14.66; H82 -2.89 -4.35 14.82; H83 -1.70 -4.54 16.13; C84 2.25 -0.68 14.51; N85 2.60 -2.03 14.49; C86 3.94 -2.29 15.03; H87 2.44 0.06 13.25; H88 2.95 -0.03 15.03; H89 1.21 -0.45 14.73; H90 4.33 -3.23 14.65; H91 4.65 -1.51 14.71; H92 3.91 -2.33 16.13; C93 3.47 -5.92 15.09; N94 2.18 -5.75 14.41; C95 1.32 -6.86 14.83; H96 4.21 -5.21 14.70; H97 3.37 -5.79 16.18; H98 3.87 -6.93 14.89; H99 0.28 -6.70 14.53; H100 1.64 -7.81 14.36; H101 1.36 -7.01 15.92", "the settled product": "Co49 1.24 0.72 12.07; Co50 0.01 2.85 11.99; Co52 2.44 -1.49 12.24; Co54 2.47 2.83 11.97; Co59 -1.17 -3.60 12.29; Co62 2.45 -5.62 12.32; Co64 -0.01 -1.40 12.02; Zr65 1.20 -3.63 14.41; C66 0.74 -2.00 17.11; N67 1.11 -3.26 16.49; C68 1.25 -4.27 17.51; H69 -0.18 -2.10 17.71; H70 1.52 -1.65 17.81; H71 0.57 -1.22 16.37; H72 2.07 -4.03 18.21; H73 1.47 -5.25 17.08; H74 0.34 -4.37 18.12; C75 -1.90 -2.82 15.05; N76 -1.01 -3.73 14.34; C77 -1.17 -5.06 14.93; H78 -2.95 -3.10 14.90; H79 -1.68 -2.83 16.13; H80 -1.78 -1.80 14.68; H81 -0.42 -5.76 14.54; H82 -2.14 -5.51 14.68; H83 -1.08 -5.02 16.03; C84 1.13 -0.75 13.80; N85 2.17 -1.65 14.21; C86 3.21 -1.07 15.05; H87 1.24 2.19 13.00; H88 1.18 0.23 14.30; H89 0.10 -1.15 13.99; H90 4.11 -1.68 15.00; H91 3.47 -0.06 14.70; H92 2.88 -1.01 16.10; C93 3.69 -4.93 15.02; N94 2.43 -5.43 14.47; C95 2.17 -6.76 15.01; H96 3.89 -3.91 14.68; H97 3.68 -4.95 16.12; H98 4.55 -5.53 14.67; H99 1.24 -7.17 14.62; H100 2.98 -7.46 14.73; H101 2.12 -6.75 16.11"}, "notes_on_the_results": {"doubts": ["In the saddle the molecule comes within 2.9 Å of its periodic image, so the values are those of a crowded layer."]}}, {"sort": "scission of its Zr–NMe₂ bond", "equation": "Zr(NMe₂)₄ → Zr(NMe₂)₃* + NMe₂*", "reacting_bonds": {"where_the_path's_search_began": "with the molecule's Zr brought to a Co atom bonded to nine Co, and its N to a Co atom bonded to nine Co", "bonds_to_break": ["Zr65–N76"], "pairs_that_the_search_drew_together": ["Zr65–Co51", "N76–Co63"]}, "outcome": "One saddle was found on the path.", "doubts": ["Some of these results are doubtful; see the notes after them."], "values": [{"quantity": "barrier, from the bound molecule to the highest saddle", "eV": {"r²SCAN+rVV10": 0.37, "optB88-vdW": 0.53, "rev-vdW-DF2": 0.51, "RPBE": 0.52}, "agreement": "The slab's 3 methods with dispersion span 0.16 eV, or 43% of r²SCAN+rVV10's value."}, {"quantity": "energy of the highest saddle, from the reactants apart", "eV": {"r²SCAN+rVV10": -2.38, "optB88-vdW": -2.05, "rev-vdW-DF2": -1.85, "RPBE": 1.27}}, {"quantity": "reaction energy with all the products on the surface, from the reactants apart", "eV": {"r²SCAN+rVV10": -2.63, "optB88-vdW": -2.32, "rev-vdW-DF2": -2.14, "RPBE": 1.0}}], "states": [{"state": "the saddle", "is": "a saddle", "energy_eV": -2.38, "lengths_Å": {"Zr65–N76": 3.0, "Zr65–Co51": 2.77, "N76–Co63": 1.95}, "imaginary_wavenumber_per_cm": 152, "bonded_neighbours_Å": {"Co51": "9 Co at 2.36 to 2.49, Zr65 2.77", "Co63": "N76 1.95, 9 Co at 2.44 to 2.60, Zr65 3.01", "Zr65": "N85 2.05, N67 2.07, N94 2.21, Co51 2.77, Co62 2.90, Co63 3.01, Co50 3.04", "N76": "C75 1.46, C77 1.46, Co63 1.95"}, "bader_charges_e": {"Co51": -0.27, "Co63": 0.13, "Zr65": 2.19, "N76": -1.15, "sum over the atoms from the gas": -0.04}, "moments_muB": {"cell": 115.0, "Co51": 1.68, "Co63": 1.77, "Zr65": -0.18, "N76": 0.13}, "work_function_eV": 3.29, "dipole_e_Å": 0.87, "other_bonds_since_the_reactants": "Co50–Zr65, Co50–N94 and Co62–Zr65 formed"}, {"state": "the path's end", "is": "a minimum", "energy_eV": -2.63, "lengths_Å": {"Zr65–N76": 3.72, "Zr65–Co51": 2.63, "N76–Co63": 2.03}, "bonded_neighbours_Å": {"Co51": "9 Co at 2.37 to 2.51, Zr65 2.63", "Co63": "N76 2.03, 9 Co at 2.42 to 2.58", "Zr65": "N85 2.05, N67 2.07, N94 2.16, Co51 2.63, Co50 2.94, Co62 3.15", "N76": "C77 1.46, C75 1.46, Co64 2.00, Co63 2.03"}, "bader_charges_e": {"Co51": -0.4, "Co63": 0.15, "Zr65": 2.16, "N76": -1.11, "sum over the atoms from the gas": -0.08}, "moments_muB": {"cell": 114.77, "Co51": 1.58, "Co63": 1.79, "Zr65": -0.2, "N76": 0.07}, "work_function_eV": 3.23, "dipole_e_Å": 0.9, "other_bonds_since_the_reactants": "Co50–Zr65, Co50–N94, Co62–Zr65 and Co64–N76 formed"}], "notes_on_the_results": {"doubts": ["In the saddle the molecule comes within 2.2 Å of its periodic image, so the values are those of a crowded layer."]}}], "rates": {"about": "Rates are by transition-state theory, from each named method's energies on r²SCAN+rVV10's structures, with a value for each temperature. The spread is the range of the methods' logarithms. rev-vdW-DF2 and optB88-vdW are close kin, so their agreement shows little. Gases are ideal, with their translation, rigid rotation, symmetry number and spin. Calculated vibrations are r²SCAN+rVV10's harmonic ones, of the whole molecule and of the surface's light atoms that it engages. A small imaginary one counts as real, and any under 50 cm⁻¹ is raised to that. Estimated vibrations come from a rule of ours, which turns a gas's rigid motions into soft vibrations and is fitted to calculated ones, so their prefactors are only typical ones. On 919 calculated states, most of them outside that fit, it misses the free energy's thermal part by 12% on average (about 13-fold in a rate at 280 °C), and by far more with bulky ligands, so it's shifted to match a like calculated state where there is one. Every site is taken to cover 0.2 nm², to match the calculated one, to ignore its neighbours and to trap each molecule that strikes it while it's empty. Desorption follows from that by detailed balance. “At once” marks a constant over kT/h, about 10¹³ s⁻¹, where this theory fails and no spread is given. A reaction's rate is how fast an unreacted site is converted for good, if that were its only reaction. A product can fall back until its by-product leaves, or until a further step uses it up, which is assumed to take a second. Only the time that a site spends unreacted is counted, so a rate can exceed that step's. An H atom that splits off an arriving molecule on a metal is assumed not to return. The rate includes the wait for a molecule, so it can't exceed the collisions, and methods that all reach that limit may still differ on the barrier. Tunnelling, other conformers and a weakly bound molecule's free gliding are left out, so the spread isn't the whole error. These are single steps on an ideal face, and not rates of growth.", "celsius": [150, 250, 350, 450], "gas_pressure_Pa": 10, "log10_collisions_with_a_site_per_second": [4.2, 4.1, 4.1, 4.1], "the_whole_molecule": {"vibrations": "calculated", "entropy_of_adsorption_J_per_mol_K_at_250_C_and_1_bar": -289, "desorption": {"log10_prefactor_per_second_at_250_C": 23.0, "arrhenius_activation_energy_eV_at_250_C": {"r²SCAN+rVV10": 2.69, "rev-vdW-DF2": 2.29, "optB88-vdW": 2.51}, "log10_rate_constant_per_second": {"r²SCAN+rVV10": [-9.0, -2.9, 1.2, 4.2], "rev-vdW-DF2": [-4.3, 1.0, 4.5, 7.0], "optB88-vdW": [-6.9, -1.2, 2.7, 5.4], "spread": [4.7, 3.9, 3.3, 2.8]}}, "log10_share_of_sites_taken_if_it_did_not_react": {"r²SCAN+rVV10": [0.0, 0.0, 0.0, -0.4], "rev-vdW-DF2": [0.0, 0.0, -0.5, -2.9], "optB88-vdW": [0.0, 0.0, 0.0, -1.4], "spread": [0.0, 0.0, 0.5, 2.5]}}, "reactions": [{"equation": "Zr(NMe₂)₄ → C₈H₂₃N₄Zr* + H*, by C–H scission", "note": "By r²SCAN+rVV10 at 250 °C its H could return within a second, so its rate holds only if that H is carried off.", "vibrations": "calculated and estimated", "over_its_transition_state_from_the_bound_molecule": {"log10_prefactor_per_second_at_250_C": 13.2, "arrhenius_activation_energy_eV_at_250_C": {"r²SCAN+rVV10": 0.51, "rev-vdW-DF2": 0.56, "optB88-vdW": 0.64}, "log10_rate_constant_per_second": {"r²SCAN+rVV10": [7.1, 8.3, 9.1, 9.6], "rev-vdW-DF2": [6.5, 7.8, 8.6, 9.3], "optB88-vdW": [5.5, 7.0, 8.0, 8.7], "spread": [1.6, 1.3, 1.1, 0.9]}}, "log10_reverse_rate_constant_per_second": {"r²SCAN+rVV10": [2.7, 4.7, 6.0, 7.0], "rev-vdW-DF2": [3.5, 5.3, 6.5, 7.4], "optB88-vdW": [4.6, 6.1, 7.2, 8.0], "spread": [1.9, 1.4, 1.2, 1.0]}, "log10_chance_that_a_colliding_molecule_reacts_before_it_leaves": {"r²SCAN+rVV10": [0.0, 0.0, 0.0, 0.0], "rev-vdW-DF2": [0.0, 0.0, 0.0, 0.0], "optB88-vdW": [0.0, 0.0, 0.0, 0.0], "spread": [0.0, 0.0, 0.0, 0.0]}, "log10_rate_per_site_per_second_if_it_were_the_only_reaction": {"r²SCAN+rVV10": [4.2, 4.1, 4.1, 4.1], "rev-vdW-DF2": [4.2, 4.1, 4.1, 4.1], "optB88-vdW": [4.2, 4.1, 4.1, 4.1], "spread": [0.0, 0.0, 0.0, 0.0]}}, {"equation": "Zr(NMe₂)₄ → Zr(NMe₂)₃* + NMe₂*", "note": "By r²SCAN+rVV10 at 150 °C its product mostly falls back, so its rate rests on the assumed further step, and would be higher if that is quicker, as when its parts move apart on the metal or one of them desorbs.", "vibrations": "calculated", "over_its_transition_state_from_the_bound_molecule": {"log10_prefactor_per_second_at_250_C": 13.1, "log10_rate_constant_per_second": {"r²SCAN+rVV10": [8.5, 9.3, 9.9, 10.4], "rev-vdW-DF2": [6.8, 8.0, 8.8, 9.4], "optB88-vdW": [6.6, 7.8, 8.7, 9.3], "spread": [1.9, 1.5, 1.2, 1.1]}}, "log10_rate_per_site_per_second_if_it_were_the_only_reaction": {"r²SCAN+rVV10": [-1.3, -1.0, -0.8, -1.0], "rev-vdW-DF2": [-2.3, -1.8, -2.0, -4.1], "optB88-vdW": [-2.8, -2.2, -1.8, -2.9], "spread": [1.5, 1.2, 1.2, 3.1]}}]}, "notes_on_the_results": {"doubts": ["The bound molecule comes within 2.5 Å of its periodic image, so its energy includes that contact."]}, "run_times": ["placing of the adsorbate's starts, by geometry alone: 13 s on 4 vCPUs (Intel Xeon).", "relaxations with a learned potential, and not DFT, 2 runs (101 atoms): 1 to 40 s each on one shared H100.", "anneals by molecular dynamics, and relaxations with a learned potential, and not DFT, 3 runs (101 atoms): 26 to 81 s each on one shared H100.", "search for poses with the learned potential PET-MAD-S 1.6.0 and D3 (101 atoms): 1,113 s on 16 vCPUs (AMD EPYC).", "search for poses with the learned potential PET-OMat-S 1.0.0 and D3 (101 atoms): 854 s on 16 vCPUs (AMD EPYC).", "r²SCAN+rVV10 relaxation in our DFT code, with the learned potential PET-OMat choosing the steps, 8 runs (64 to 101 atoms): 362 to 1,470 s each on 16 vCPUs (AMD EPYC, Intel Xeon).", "r²SCAN+rVV10 single point in our DFT code, with a search for lower electronic states, 9 runs (64 to 101 atoms): 321 to 1,316 s each on 16 vCPUs (AMD EPYC, Intel Xeon).", "r²SCAN+rVV10 relaxation of a molecule in our DFT code, with the learned potential PET-MAD choosing the steps (37 atoms): 55 s on 16 vCPUs (AMD EPYC).", "r²SCAN+rVV10 single point of a molecule in our DFT code, with a search for lower electronic states (37 atoms): 38 s on 16 vCPUs (AMD EPYC).", "search for the step's paths with the learned potential PET-OMat and D3(BJ), 2 runs (101 atoms): 551 to 2,187 s each on 32 vCPUs (AMD EPYC, Intel Xeon).", "r²SCAN+rVV10 search for saddles and their ends in our DFT code, with the learned potential PET-OMat choosing the steps, 2 runs (101 atoms): 8,970 to 18,211 s each on 32 vCPUs (Intel Xeon).", "rev-vdW-DF2 single point of a molecule in our DFT code, with a search for lower electronic states (37 atoms): 112 s on 16 vCPUs (Intel Xeon).", "optB88-vdW single point of a molecule in our DFT code, with a search for lower electronic states (37 atoms): 22 s on 16 vCPUs (AMD EPYC).", "RPBE single point of a molecule in our DFT code, with a search for lower electronic states (37 atoms): 89 s on 16 vCPUs (Intel Xeon).", "rev-vdW-DF2 single point in our DFT code, with a search for lower electronic states, 3 runs (64 to 101 atoms): 133 to 430 s each on 16 vCPUs (AMD EPYC, Intel Xeon).", "optB88-vdW single point in our DFT code, with a search for lower electronic states, 3 runs (64 to 101 atoms): 136 to 626 s each on 16 vCPUs (AMD EPYC, Intel Xeon).", "RPBE single point in our DFT code, with a search for lower electronic states, 3 runs (64 to 101 atoms): 131 to 247 s each on 16 vCPUs (AMD EPYC).", "rev-vdW-DF2 single points on 3 structures in our DFT code, with a search for lower electronic states, 2 runs (101 atoms): 738 to 2,047 s each on 16 vCPUs (AMD EPYC, Intel Xeon).", "optB88-vdW single points on 3 structures in our DFT code, with a search for lower electronic states, 2 runs (101 atoms): 1,491 to 1,590 s each on 16 vCPUs (Intel Xeon).", "RPBE single points on 3 structures in our DFT code, with a search for lower electronic states, 2 runs (101 atoms): 798 to 1,757 s each on 16 vCPUs (AMD EPYC, Intel Xeon).", "r²SCAN+rVV10 force constants by finite differences in our DFT code, 35 runs (37 to 101 atoms): 694 to 8,874 s each on 16 vCPUs (AMD EPYC, Intel Xeon)."]}